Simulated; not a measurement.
{"formula": "Ti4RhCu", "space_group": "P4/mmm", "property": "relaxed structure and formation energy", "method": {"name": "r²SCAN", "program": "dft", "known_error": "On alloys and other crystals with few anions or none in our tests, it missed measured formation enthalpies by 0.05 eV per atom and volumes by 1.5% on average. Its competing phases and elements may have used any of our builds. Put on one zero, their energies agreed within 0.13 meV per atom in nine of ten, but about one magnetic run in fifty ended in another state."}, "notes": ["A learned potential took the relaxation's first steps, and DFT finished it. No distortion of lower symmetry was looked for, except any that an order of spins or orbitals brings, so the crystal may be unstable against one.", "The hull is built from a list of measured and predicted phases of these elements, in the same method. Most of those were relaxed by a learned potential and then loosely by DFT, which in a few left the potential's cell as it was.", "In our tests the cohesive energies of 22 transition metals missed by 0.4 eV per atom on average, and a compound carries its elements' errors in proportion.", "The states at the Fermi level are averaged over about 0.1 eV.", "A label such as Ti1 counts that element's sites, in the structure's order.", "The formation energy is relative to ω-Ti (lower in r²SCAN than its usual form), fcc Rh and fcc Cu.", "Our list of phases has no other structure of this formula, so none was compared."], "structure": {"cell": {"a": 3.01, "c": 10.127}, "sites": [["Ti", "2g", 0, 0, 0.3368], ["Ti", "2h", 0.5, 0.5, 0.1587], ["Rh", "1a", 0, 0, 0], ["Cu", "1d", 0.5, 0.5, 0.5]], "relaxed_in": "r²SCAN", "before_relaxation": {"source": "a calculated one from the Open Quantum Materials Database", "space_group": "P4/mmm", "cell": {"a": 3.019, "c": 10.092}, "sites": [["Ti", "2g", 0, 0, 0.3356], ["Ti", "2h", 0.5, 0.5, 0.16], ["Rh", "1a", 0, 0, 0], ["Cu", "1d", 0.5, 0.5, 0.5]]}}, "values": {"formation_energy_eV_per_atom": -0.375, "energy_above_hull_meV_per_atom": 17, "cohesive_energy_eV_per_atom": 5.05, "band_gap_eV": 0.0, "states_at_fermi_level_per_eV_per_atom": 0.47, "unenhanced_sommerfeld_coefficient_mJ_per_K2_per_mol_of_atoms": 1.11, "density_g_per_cm3": 6.48, "volume_Å3_per_atom": 15.29, "magnetic_order": "none", "dimensions_of_bonding": 3, "is_polar": false, "nearest_neighbours_Å": {"Ti–Rh": 2.67, "Ti–Cu": 2.69}, "neighbours": {"Ti1": "4 Cu at 2.69 Å and 9 Ti (4 at 2.79, 4 at 3.01 and 1 at 3.31 Å)", "Ti2": "4 Rh at 2.67 Å and 9 Ti (4 at 2.79, 4 at 3.01 and 1 at 3.21 Å)", "Rh": "8 Ti at 2.67 Å and 4 Rh at 3.01 Å", "Cu": "8 Ti at 2.69 Å and 4 Cu at 3.01 Å"}, "lowest_mixture_of_other_formulas": [{"formula": "Ti2Cu", "space_group": "I4/mmm", "share_of_atoms": 0.5, "formation_energy_eV_per_atom": -0.117, "structure_is_from": "the Materials Project"}, {"formula": "Ti2Rh", "space_group": "I4/mmm", "share_of_atoms": 0.5, "formation_energy_eV_per_atom": -0.667, "structure_is_from": "the Materials Project"}], "energy_above_that_mixture_meV_per_atom": 17}, "notes_on_the_results": {"notes": ["No lower state came from starting with parallel or opposed spins."]}, "run_times": {"relaxation_and_ground_state": ["The learned potential PET-MAD, first guess at the structure, which DFT may not use (6 atoms): 13 s on 4 vCPUs (AMD EPYC).", "r²SCAN single point, 13 runs: from 6 s (6 atoms, 384 k-points, light settings) to 25 s (12 atoms, 200 k-points, spin-polarised, light settings) on 4 vCPUs (AMD EPYC), summing to 3.1 min.", "r²SCAN relaxation (6 atoms, 392 k-points, 6 steps): 14 s on 4 vCPUs (AMD EPYC).", "r²SCAN single point with band energies (6 atoms, 486 k-points, bands at 241 k-points): 16 s on 4 vCPUs (AMD EPYC).", "Together these used 15 vCPU-minutes."]}}